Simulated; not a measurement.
{"material": "amorphous Zr₅₆Hf₄₄ oxide", "family": "amorphous high-κ oxides", "design": {"base": "Zr", "second": "Hf", "second_percent": 44, "third": null, "third_percent": 0, "fourth": null, "fourth_percent": 0, "nitrogen": 0}, "nominal_atomic_percent": {"Hf": 14.67, "O": 66.67, "Zr": 18.67}, "method": "One cell of this glass, which learned potentials quenched from the melt and DFT then relaxed. One cell's values scatter about the glass's. Springs kept the hot anions from pairing. So fast a quench leaves more disorder than a real glass has, and the composition may really crystallise or unmix. VASP then calculated the cells in r²SCAN+rVV10 at one k-point, without spin. A cell counts as relaxed if no force is over 0.15 eV/Å. A learned potential proposes how the ions follow a strain or a field, and directions in which it slides are pinned. That can leave one cell's modulus a fifth too high. The moduli are Voigt's averages, an upper bound. Neighbours are counted within 1.32 times the cation's usual distance to its three nearest anions, and their means are over the cations. The mean bond length averages each kind of bond's median. The formation energy is from the elements' crystals and molecules, whose runs had their own cutoff and k-meshes, with no correction. The electrons' responses are plain r²SCAN's. The spectrum is of independent electrons on a finer mesh, with the empty bands raised by HSE06's shift. Tauc's line is fitted where α is 30,000 to 200,000 per cm, and no gap is given where it ends well below the cells' lowest transitions. The index is at 633 nm, from ε∞ in a finite field, with that spectrum's dispersion.", "check_against_measurements": {"summary": "Against measurements on dense films and bulk glasses of oxides and oxynitrides, this method's mean error, and its root-mean-square error in a change, were: density 1% low and 5% (45 cases); Young's modulus 18% low and 21% (29 cases); index 1% high and 3% (34 cases); dielectric constant κ 3% low and 37% (76 cases); Tauc gap 13% low and 23% (31 cases, and 1 with no value). Over amorphous materials of all sorts, they were 1% high and 2% for 50 bond lengths, and 1% high and 13% for 53 coordination numbers. No formation energy or thermal conductivity was compared.", "properties": {"density": {"bar": "met", "least_change_taken_as_resolved": "12%"}, "Young's modulus": {"bar": "missed, with an error in a change of 21% (23% among films), against a bar of 11% and 64% for predicting no change", "least_change_taken_as_resolved": "26%"}, "refractive index": {"bar": "missed, with an error in a change of 4.1% among films, against a bar of 3.5% and 19% for predicting no change", "least_change_taken_as_resolved": "7%"}, "dielectric constant κ": {"bar": "missed, with an error in a change of 37% (45% among films), against a bar of 15% and 90% for predicting no change", "least_change_taken_as_resolved": "57%"}, "Tauc gap": {"bar": "missed, with an error in a change of 23%, against a bar of 9% and 39% for predicting no change", "least_change_taken_as_resolved": "26%"}, "mean bond length": {"bar": "missed, with an error in a change of 2.7% among films, against a bar of 2% and 22% for predicting no change", "least_change_taken_as_resolved": "4%"}, "mean coordination number": {"bar": "missed, with an error in a change of 13% (15% among films), against a bar of 10% and 69% for predicting no change", "least_change_taken_as_resolved": "17%"}}}, "known_limit": "In the comparison with measurements, five of nine films with much La or Zr had a calculated κ of 1.6 to 1.8 times the measured one, though two of LaLuO₃ had a third too little. So a rise in κ that comes from adding either may not be real.", "atoms_in_the_cell": {"Hf": 15, "O": 68, "Zr": 19}, "density_g_per_cm3": 7.421, "mean_coordination": 6.706, "mean_bond_length_angstrom": 2.126, "formation_energy_ev_per_atom": -3.688, "static_dielectric_constant": 23.049, "refractive_index": 2.176, "tauc_gap_ev": 5.033, "electronic_dielectric_constant": 4.579, "hse06_gap_between_levels_at_gamma_ev": 5.119, "failures": ["It gave no elastic constants. They came out unstable, which this method's noise can cause."], "structure_from_the_learned_potential": {"cubic_cell_side_angstrom": 10.748, "positions_angstrom": {"Hf": [[1.581, 7.285, 9.651], [4.653, 4.518, 0.115], [5.079, 2.866, 7.891], [9.639, 7.078, 7.707], [1.629, 3.749, 4.506], [7.225, 8.284, 9.66], [6.135, 8.732, 4.976], [6.66, 6.433, 2.431], [8.039, 10.714, 7.489], [2.682, 2.061, 9.929], [0.245, 1.004, 5.944], [3.034, 8.447, 6.279], [4.515, 7.63, 0.482], [6.999, 9.777, 2.08], [8.542, 3.283, 7.029]], "O": [[8.988, 3.824, 8.974], [0.467, 0.928, 0.889], [10.107, 10.482, 4.51], [5.79, 9.221, 0.356], [2.146, 7.61, 4.584], [4.216, 9.595, 5.135], [7.144, 3.39, 5.523], [5.432, 2.642, 10.069], [9.081, 8.898, 10.241], [4.89, 7.468, 6.276], [7.984, 5.123, 3.278], [0.394, 8.335, 8.377], [10.533, 2.724, 7.156], [8.158, 2.751, 0.306], [3.181, 9.681, 7.783], [2.102, 2.009, 5.971], [8.394, 1.727, 3.305], [5.374, 5.741, 3.886], [3.274, 4.972, 4.832], [7.033, 2.107, 8.038], [4.973, 1.977, 5.943], [7.997, 7.96, 1.829], [0.566, 6.706, 0.611], [4.019, 1.218, 8.541], [5.782, 4.852, 9.114], [3.555, 0.463, 0.275], [6.445, 6.749, 0.227], [0.445, 2.029, 4.121], [9.009, 0.828, 9.461], [10.255, 7.134, 3.092], [6.059, 2.883, 3.203], [1.118, 1.01, 9.189], [5.674, 8.248, 2.933], [4.989, 4.571, 6.768], [6.605, 10.377, 9.058], [8.925, 10.327, 1.681], [3.133, 8.757, 10.242], [6.28, 0.862, 1.254], [3.13, 8.152, 1.966], [8.674, 1.389, 6.085], [7.493, 7.256, 4.636], [8.174, 6.541, 9.035], [1.025, 3.466, 10.076], [3.547, 6.131, 10.041], [6.442, 4.451, 1.145], [1.675, 10.102, 5.526], [0.566, 9.516, 2.507], [5.306, 7.963, 8.899], [7.383, 10.048, 3.978], [3.517, 2.685, 3.79], [9.031, 5.325, 6.615], [10.513, 4.666, 3.974], [0.357, 5.856, 8.665], [4.492, 5.947, 1.654], [10.146, 3.121, 1.764], [8.189, 8.662, 7.75], [3.152, 3.641, 8.625], [0.825, 9.095, 0.003], [10.119, 7.607, 5.78], [5.231, 0.587, 3.692], [3.435, 3.102, 0.877], [10.122, 10.474, 7.323], [8.976, 5.303, 0.92], [1.962, 5.038, 2.671], [2.859, 0.389, 2.837], [6.569, 10.409, 6.211], [1.241, 4.756, 6.163], [2.713, 6.929, 7.744]], "Zr": [[4.433, 1.629, 2.141], [7.918, 3.39, 2.269], [4.585, 6.253, 7.928], [1.109, 4.122, 7.936], [10.224, 0.88, 2.74], [3.434, 0.761, 4.925], [0.404, 8.749, 4.437], [6.895, 1.326, 4.752], [0.027, 5.207, 1.99], [10.214, 2.355, 10.519], [10.606, 10.171, 9.271], [6.973, 1.389, 10.175], [7.758, 4.93, 10.165], [9.946, 8.394, 1.321], [3.359, 6.354, 3.385], [5.074, 3.945, 4.784], [4.411, 10.045, 9.196], [9.135, 6.075, 4.711], [2.275, 9.855, 1.312]]}}, "structure_relaxed_by_dft": {"cubic_cell_side_angstrom": 10.715, "positions_angstrom": {"Hf": [[1.746, 7.298, 9.656], [4.617, 4.546, 0.08], [5.128, 2.888, 8.034], [9.692, 7.194, 7.711], [1.671, 3.629, 4.713], [7.238, 8.283, 9.547], [6.003, 8.56, 4.83], [6.782, 6.421, 2.376], [7.932, 10.708, 7.419], [2.73, 2.102, 10.011], [0.223, 0.893, 5.85], [2.916, 8.221, 6.065], [4.57, 7.827, 0.581], [7.044, 9.8, 1.962], [8.478, 3.272, 7.059]], "O": [[9.209, 3.816, 8.999], [0.553, 0.946, 1.007], [9.946, 10.389, 4.477], [5.921, 9.399, 0.255], [1.923, 7.413, 4.469], [4.052, 9.093, 4.636], [7.511, 4.229, 5.578], [5.467, 2.563, 10.163], [9.143, 8.753, 10.152], [4.874, 7.335, 6.202], [8.256, 4.988, 3.01], [0.582, 8.429, 8.2], [10.387, 2.61, 6.949], [8.071, 2.875, 0.213], [3.571, 9.905, 7.026], [2.078, 1.711, 5.93], [8.35, 1.746, 3.477], [5.349, 5.679, 3.713], [3.238, 5.065, 4.828], [7.079, 2.225, 8.171], [5.258, 2.077, 6.027], [8.128, 8.112, 1.859], [0.872, 6.506, 0.734], [3.978, 1.246, 8.577], [5.908, 4.866, 9.135], [3.456, 0.623, 0.573], [6.493, 6.864, 0.226], [0.387, 1.994, 4.075], [9.0, 0.823, 9.411], [10.192, 6.942, 3.081], [6.027, 2.87, 3.437], [1.235, 0.828, 9.275], [5.671, 8.193, 2.631], [4.931, 4.543, 6.84], [6.554, 10.437, 8.924], [8.582, 0.241, 1.283], [3.262, 8.947, 10.038], [6.173, 1.102, 1.527], [3.044, 8.256, 1.876], [8.321, 1.448, 6.053], [7.398, 7.095, 4.406], [8.095, 6.512, 8.837], [0.988, 3.319, 9.908], [3.656, 6.335, 9.972], [6.465, 4.558, 1.166], [1.534, 9.816, 5.464], [0.265, 9.4, 2.392], [5.397, 8.017, 8.701], [7.253, 9.99, 3.899], [3.471, 2.702, 3.978], [9.546, 5.22, 6.867], [10.561, 4.618, 4.273], [0.34, 6.069, 8.852], [4.382, 6.008, 1.537], [9.956, 3.126, 1.748], [8.213, 8.704, 7.718], [3.489, 3.781, 9.078], [0.869, 8.929, 10.684], [9.85, 7.494, 5.72], [5.023, 0.506, 3.814], [3.453, 3.181, 1.014], [10.001, 10.512, 7.269], [9.121, 5.831, 0.722], [1.87, 4.844, 2.733], [2.643, 0.352, 3.035], [6.424, 10.161, 6.166], [1.685, 4.327, 6.572], [2.733, 7.013, 7.72]], "Zr": [[4.221, 1.664, 2.299], [7.707, 3.185, 2.261], [4.594, 6.238, 7.933], [0.508, 4.221, 8.057], [10.087, 0.821, 2.756], [3.392, 0.427, 5.053], [0.182, 8.552, 4.319], [6.751, 1.167, 4.685], [10.641, 5.083, 2.192], [10.113, 2.248, 10.54], [10.601, 10.101, 9.188], [6.965, 1.268, 10.346], [7.816, 5.0, 10.161], [10.05, 7.897, 1.12], [3.232, 6.264, 3.223], [5.01, 4.033, 4.866], [4.458, 9.974, 8.749], [8.907, 5.712, 4.887], [2.107, 9.988, 1.34]]}}, "run_times": ["melt and quench on the learned potential PET-MAD-S 1.6, 6 runs (102 atoms): 4,083 to 8,525 s each on 4 vCPUs (AMD EPYC, Intel Xeon).", "r²SCAN+rVV10 relaxation in VASP, 6 runs (102 atoms): 311 to 1,304 s each on 16 vCPUs (AMD EPYC, Intel Xeon).", "r²SCAN response to a field in VASP, 4 runs (102 atoms): 1,304 to 2,703 s each on 16 vCPUs (AMD EPYC, Intel Xeon).", "r²SCAN+rVV10 force constants in VASP, 4 runs (102 atoms): 494 to 635 s each on 16 vCPUs (AMD EPYC, Intel Xeon).", "r²SCAN+rVV10 elastic constants in VASP, 5 runs (102 atoms): 901 to 1,214 s each on 16 vCPUs (AMD EPYC, Intel Xeon).", "HSE06 levels in VASP, 4 runs (102 atoms): 177 to 217 s each on 16 vCPUs (AMD EPYC, Intel Xeon).", "r²SCAN optical spectrum in VASP, 4 runs (102 atoms): 683 to 1,118 s each on 16 vCPUs (AMD EPYC, Intel Xeon).", "r²SCAN+rVV10 elastic constants in VASP, with no result: 856 s on 16 vCPUs (AMD EPYC)."]}